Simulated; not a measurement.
{"formula": "SrNi5P2", "space_group": "Immm", "property": "optical response and colour of a metal", "method": {"name": "r²SCAN", "program": "dft", "known_error": "In our tests on 21 metals, its reflectance near 633 nm missed the measured one by 4 percentage points in the median, but by 19 to 28 in copper, TiN and AuAl₂, and in an earlier test by 38 in VN."}, "notes": ["The spectrum is that of independent particles, without local fields or spin–orbit coupling. The free electrons' damping isn't calculated, but taken as 0.1 eV. The transitions between bands are smeared by 0.1 eV, and their lifetimes, which would smooth peaks and dips, are left out.", "A reflectance is a flat surface's at normal incidence, and the colour is that of its mirror reflection in daylight. They and ε are means over polarisations. The film is free-standing and has that mean ε, and the sunlight is AM1.5G. The sphere is far smaller than the wavelength, and a value for a range is a mean over photon energy.", "These are the figures of the magnetic order that is given, and can change much with that order. The plasma energy and colour can be far off if the moments are false.", "The lowest plasmon is taken as the first energy at which ε₁ rises through zero with an ε₂ under 2, or under 5 if that zero is sharp. The strongest peak of energy loss can lie far higher. Over 8 eV ε₁ often grazes zero, so the plasmon can be many eV wide, and another zero could have counted. Its energy hasn't been tested against measurement."], "caution": "The crystal's structure or ground state is in some doubt; see the notes after the results.", "values": {"unscreened_plasma_energy_of_free_electrons_eV": 3.16, "least_unscreened_plasma_energy_over_polarisations_eV": 2.73, "polarisation_of_plasmon_and_onset": "along a", "lowest_plasmon_eV": 16.59, "interband_onset_eV": null, "reflectance_percent": {"450 nm": 46, "550 nm": 50, "633 nm": 54, "650 nm": 54}, "permittivity_at_633_nm": {"ε1": -3.2, "ε2": 15}, "interband_ε2": {"0.5 eV": 81, "0.75 eV": 42, "1 eV": 24, "1.25 eV": 20, "1.5 eV": 19, "2 eV": 14, "3 eV": 7.8, "5 eV": 5.3}, "plasmonic_quality_−ε1/ε2_at_633_nm": 0.22, "colour_CIELAB": {"L*": 77, "a*": 0, "b*": 5, "C*": 5}, "sunlight_absorbed_by_an_opaque_piece_percent": 43, "daylight_through_a_10_nm_film_percent": 33, "width_of_hyperbolic_range_eV": 0.0, "absorption_of_a_small_sphere_in_water_um2_per_um3": {"400 to 700 nm": 24, "700 to 1350 nm": 6.9}, "mean_interband_ε2_from_800_to_2500_nm": 33}, "structure": {"cell": {"a": 3.676, "b": 6.453, "c": 9.158}, "sites": [["Sr", "2a", 0, 0, 0], ["Ni", "2d", 0.5, 0, 0.5], ["Ni", "8l", 0, 0.1861, 0.3363], ["P", "4j", 0.5, 0, 0.2634]], "relaxed_in": "r²SCAN", "starting_structure": "a calculated one from the Alexandria database"}, "ground_state": {"method": "r²SCAN", "program": "dft", "energy_above_hull_meV_per_atom": 44, "magnetic_order": "ferromagnetic", "kind_of_order_is_decided_in_this_method": false}, "notes_on_the_results": {"notes": ["The free electrons' plasma energy is 3.16 eV (3.5 along a, 3.2 along b and 2.7 along c). The plasmon is given for light polarised along a, where the crystal conducts best. That polarisation's ε₁ first rises through zero at 2.11 eV, but with an ε₂ of 14 that is too damped to count as a plasmon. The lowest zero that is sharp, or has little loss, is the plasmon at 16.59 eV.", "Up to 8 eV, the mean ε₂ of the transitions between bands has a local peak of 5.8 at 6.6 eV. For light polarised along a, the ε₂ of the transitions between bands is already over 1 at 0.3 eV, the lowest energy that is looked at, so no onset is given. A clear window, in which it stays under 1 just above the plasmon, is looked for only where the plasmon lies under 5 eV.", "At 633 nm, depending on the polarisation, it reflects 51% along a, 56% along b and 55% along c, a contrast of 5 points.", "Between 0.5 and 5 eV, a small sphere of it in water absorbs with its most prominent peak at 4.12 eV, where its cross-section for each volume is 59 μm² per μm³ and ε is −1.0 + 5.0i for the polarisation that absorbs most. The sphere's plasmon needs ε₁ near −3.5 and a small ε₂.", "From 3.61 eV to 4.35 eV, ε₁ is negative for one polarisation and positive for another, and that is the widest of several such stretches. But to count as hyperbolic it has to be larger in size than ε₂ in both, and no such range is 0.05 eV wide. Within that stretch it comes nearest at 4.00 eV, where ε is −1.5 + 5.5i along a, −1.0 + 6.0i along b and 1.1 + 4.1i along c.", "The remaining notes are on the crystal's structure and ground state.", "The magnetic order is undecided, since the lowest states are too close to rank with confidence. DFT often gives a metal weak moments that the real one lacks, so this one's may not be real."]}, "run_times": {"this_property": ["r²SCAN single point with independent-particle optics (8 atoms, 864 k-points, 65 empty bands, k·p interpolation between the k-points, spin-polarised): 29 min on 16 vCPUs (AMD EPYC)."]}}